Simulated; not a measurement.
{"formula": "Ca5Pt2Ga", "space_group": "I4/mcm", "property": "relaxed structure and formation energy", "method": {"name": "r²SCAN", "program": "our DFT code", "known_error": "On alloys and other crystals with few anions or none in our tests, it missed measured formation enthalpies by 0.05 eV per atom and volumes by 1.5% on average. Its competing phases and elements may have used any of our builds. Put on one zero, their energies agreed within 0.13 meV per atom in nine of ten, but about one magnetic run in fifty ended in another state."}, "notes": ["A learned potential took the relaxation's first steps, and DFT finished it. No distortion of lower symmetry was looked for, except any that an order of spins or orbitals brings, so the crystal may be unstable against one.", "The values with spin–orbit coupling rest on a further run, with no atom moved. All the others leave it out. In our tests on six compounds, our DFT code and VASP differed by 0.01 eV per atom on average in the coupling's effect on the formation energy.", "The hull is built from a list of measured and predicted phases of these elements, in the same method. Most of those were relaxed by a learned potential and then loosely by DFT, which in a few left the potential's cell as it was.", "In our tests the cohesive energies of 22 transition metals missed by 0.4 eV per atom on average, and a compound carries its elements' errors in proportion.", "The states at the Fermi level are averaged over about 0.1 eV.", "A label such as Ca1 counts that element's sites, in the structure's order.", "The formation energy is relative to fcc Ca, fcc Pt and α-Ga.", "Our list of phases has no other structure of this formula, so none was compared."], "structure": {"cell": {"a": 7.743, "c": 14.208}, "sites": [["Ca", "4c", 0, 0, 0], ["Ca", "16l", 0.1718, 0.6718, 0.1377], ["Pt", "8h", 0.3745, 0.8745, 0], ["Ga", "4a", 0, 0, 0.25]], "relaxed_in": "r²SCAN", "before_relaxation": {"source": "a guess, made by putting other elements into another crystal's structure, and relaxing or resizing it with learned potentials", "space_group": "I4/mcm", "cell": {"a": 7.748, "c": 14.189}, "sites": [["Ca", "4c", 0, 0, 0], ["Ca", "16l", 0.1713, 0.6713, 0.138], ["Pt", "8h", 0.3746, 0.8746, 0], ["Ga", "4a", 0, 0, 0.25]]}}, "values": {"formation_energy_eV_per_atom": -0.759, "energy_above_hull_meV_per_atom": 1, "cohesive_energy_eV_per_atom": 3.84, "band_gap_eV": 0.0, "states_at_fermi_level_per_eV_per_atom": 0.25, "unenhanced_sommerfeld_coefficient_mJ_per_K2_per_mol_of_atoms": 0.59, "density_g_per_cm3": 5.15, "volume_Å3_per_atom": 26.62, "magnetic_order": "none", "formation_energy_with_spin_orbit_eV_per_atom": -0.73, "band_gap_with_spin_orbit_eV": 0.0, "states_at_fermi_level_with_spin_orbit_per_eV_per_atom": 0.26, "dimensions_of_bonding": 3, "is_polar": false, "nearest_neighbours_Å": {"Pt–Pt": 2.75, "Ca–Pt": 2.96, "Ca–Ga": 3.28}, "neighbours": {"Ca1": "4 Pt at 3.06 Å, 8 Ca at 3.47 Å and 2 Ga at 3.55 Å", "Ca2": "3 Pt (1 at 2.96 and 2 at 3.04 Å), 2 Ga at 3.28 Å and 4 Ca (2 at 3.47, 1 at 3.62 and 1 at 3.76 Å)", "Pt": "1 Pt at 2.75 Å and 8 Ca (2 at 2.96, 4 at 3.04 and 2 at 3.06 Å)", "Ga": "10 Ca (8 at 3.28 and 2 at 3.55 Å)"}, "lowest_mixture_of_other_formulas": [{"formula": "Ca7Pt3", "space_group": "Pnma", "share_of_atoms": 0.663, "formation_energy_eV_per_atom": -0.769, "structure_is_by_analogy": true}, {"formula": "Ca3Pt2Ga2", "space_group": "Pbcm", "share_of_atoms": 0.179, "formation_energy_eV_per_atom": -0.936, "structure_is_from": "the Materials Project"}, {"formula": "Ca8Ga7", "space_group": "P2_13", "share_of_atoms": 0.158, "formation_energy_eV_per_atom": -0.519, "structure_is_by_analogy": true}], "energy_above_that_mixture_meV_per_atom": 1}, "notes_on_the_results": {"notes": ["The relaxed crystal is itself among the listed phases, one built by analogy with a form of Ca₅Cu₂Ga.", "No moments survive from a start with parallel spins.", "Its electrons could fill whole bands, but these overlap the next by at least 0.75 eV."]}, "run_times": {"relaxation_and_ground_state": ["The learned potential PET-MAD, first guess at the structure, which DFT may not use (16 atoms): 15 s on 4 vCPUs (Intel Xeon).", "Our DFT code, r²SCAN single point, 4 runs (16 atoms): from 14 s (75 k-points, light settings) to 25 s (200 k-points) on 4 vCPUs (AMD EPYC), summing to 85 s.", "Our DFT code, r²SCAN relaxation (16 atoms, 5×5×5 k-mesh, 3 steps): 11 s on 16 vCPUs (AMD EPYC).", "Our DFT code, r²SCAN single point with band energies (16 atoms, 5×5×5 k-mesh, bands at 70 k-points): 16 s on 16 vCPUs (AMD EPYC).", "Our DFT code, r²SCAN single point with density of states (16 atoms, 75 k-points, 600-point k-mesh for the density of states): 16 s on 16 vCPUs (AMD EPYC).", "Our DFT code, r²SCAN+SOC single point with density of states (16 atoms, 75 k-points, 600-point k-mesh for the density of states): 47 s on 16 vCPUs (AMD EPYC).", "Together these used 31 vCPU-minutes."]}}